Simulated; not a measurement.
{"step": "MoF* → Mo* + F*", "covered_by": "F*, 15 in the cell, or 12.1 a nm²", "face": "tetragonal MoSi₂(112)", "about": "Part of a network of reactions for the thermal atomic layer deposition of MoSi2 on itself. The slab was cut from the crystal at rev-vdW-DF2's lattice (a = 3.215, c = 7.867 Å), and is 8.3 Å thick, with its lowest 57% of atoms held and Si outermost. In rev-vdW-DF2 it had the lowest surface energy of 19 endings of 9 low-index faces that aren't polar, each in its smallest cell, at chemical potentials midway between those of the film's equilibria with its two neighbouring solids. In rev-vdW-DF2's tests of this slab with Cl, CO and an adatom, a finer k-mesh than the energies' moved an energy of adsorption by up to 0.02 eV (1.8%), a wider cell (where the site was the same) by 0.03 eV (2.3%), and more held layers by 0.09 eV (7.4%), where the percentages are of those energies' mean size. Its outer atoms shift off their symmetric places, in patterns that lie within 0.02 eV a cell of one another. The film is taken to be this form of the crystal, though it may grow in another, or be amorphous.", "method": "Plane-wave PAW DFT in our DFT code. rev-vdW-DF2 made the structures and vibrations, from starts that learned potentials proposed, and r²SCAN+rVV10, optB88-vdW and RPBE are single points on those structures. optB88-vdW is close kin to rev-vdW-DF2, so their agreement shows little. RPBE has no dispersion, so it binds large fragments too weakly, to the slab and to each other. A star marks what is adsorbed. Energies are electronic, with no zero-point energy unless they say so. PET-MAD ran with D3 dispersion. The slab is Mo24Si60, with its lowest 48 atoms held, in a cell of 1.24 nm² by 25 Å, with a dipole correction. Its k-mesh is 2×2 shifted for structures and 3×3 for energies, which are extrapolated from a Gaussian smearing of 0.2 eV. Each energy had a search for lower electronic states. rev-vdW-DF2's also tested for a magnet, and the other methods have spin only where it found one. In a bond or a structure the slab's atoms are marked (s) and the layer's (l), and z is from the slab's highest atom under the layer alone. Atoms count as bonded within 1.22 times the sum of their covalent radii plus 0.1 Å, and hollows of different stacking aren't told apart. Wavenumbers are with the slab held still, so by the reduced mass the stretch of a bond to one of its atoms is too low, by up to about half where that atom is much the lighter. The layer is held still too, so the stretch of a heavy atom's bond to one of its light atoms can be several times too low. The layer's copies are spectators, and whatever the equation names is added to them. Every structure has that same count, which stay whole on the slab but are arranged anew, and its energy is taken against the layer alone, as its own search arranged it, which needn't be the lowest way. What is added can squeeze the spectators into the rest of a small cell, which can cost more than on a wide face at this coverage. Only a metal atom that is added, bare or in a complex, may bond to spectators, and not if one of its ligands is their like. Any other bond to one counts as another species, and so as another step. Whether such a layer would form, or last at a process's temperature, isn't tested here. Each reactant and product is at its lowest found, in a cell of its own with the whole layer.", "the_layer_alone_in_rev-vdW-DF2": {"copies_by_their_bonds": {"F to 1 Si": 11, "F to 1 Mo and 1 Si": 4}, "it_rebuilds_the_face": "It moves atoms of the slab by up to about 1.6 Å."}, "search": "The learned potential PET-MAD began 18 scans and 40 guesses with the bonds half made, tried tops in 80 further arrangements of the spectators, and refined the lowest. DFT tried 2 of its lowest paths, and a lower one may exist. Moves between sites, of the spectators too, are taken to be faster than the step.", "known_errors": ["Against 15 barriers of small molecules on Ru, Rh, Ir and NiAl, derived from measurements (three are those of functionals that match molecular beams, one of them RPBE), the mean absolute error was 0.41 eV (46% of the mean size) in rev-vdW-DF2, 0.50 (55%) in r²SCAN+rVV10, 0.35 (39%) in optB88-vdW and 0.16 (18%) in RPBE. On average rev-vdW-DF2 put the 7 from the gas 0.56 eV (77%) too low, the 5 splittings on the surface 0.29 eV (31%) too low and the 3 recombinations 0.28 eV (22%) too high. In rev-vdW-DF2, 29 differences between them of over 0.2 eV (0.87 on average) were 58% off, and 86% had the right sign. So rev-vdW-DF2 missed our pass mark (0.2 eV and 25%, with differences under 50% off and 85% right in sign). RPBE met it. Trends between faces are barely tested. No measured case had a halogen, a precursor or a large ligand, or was on Mo or a silicide.", "In all 26 whole reactions that were checked against tabulated enthalpies (of metal halides, carbonyls and RuO₄), all four methods put the way from the gaseous precursor to the film too far uphill, by a mean 1.6 to 1.9 eV a molecule (47% to 57% of the mean size). Their spread doesn't show this error, and how it's shared among the steps is unknown.", "That check is of clean faces. Among spectators only two values were checked, water's binding among O on Ru and CO's barrier to burning among O on Rh (with 0.44 of a layer, against the measured 0.5), and the mean absolute error was 0.18 eV (20% of the mean size) in rev-vdW-DF2, 0.33 (37%) in r²SCAN+rVV10, 0.18 (21%) in optB88-vdW and 0.27 (30%) in RPBE. These are too few for a pass.", "A lower arrangement may exist. A fragment that is no step's reactant has seldom had such a start.", "Of 161 random states and tops on covered faces, a search twice as long from another seed found one lower by over 0.1 eV for 29 (18%), by 1.12 eV at most, and only a higher one for 25. It found one for 1 of the 2 that had none.", "In 14 random cases with no spin in the narrower cells, VASP's r²SCAN+rVV10 gave the saddles' heights over their two ends within 0.008 eV of this program's on average (1.0% of their mean size), and 0.04 eV at worst."], "outcome": "The top is a saddle that was converged on DFT's forces, with a negative curvature along its mode. DFT relaxations from its two sides gave the structures before and after it. Those could stop at 0.05 eV/Å, so either may be a shelf and no true minimum.", "top_above_the_reactants_eV": {"covered": {"rev-vdW-DF2": 2.64, "r²SCAN+rVV10": 2.25, "optB88-vdW": 2.57, "RPBE": 3.26, "range": "1.01 eV, 38% of their mean size (0.39 eV without RPBE)"}, "clean": {"rev-vdW-DF2": 0.64, "r²SCAN+rVV10": 0.63, "optB88-vdW": 0.65, "RPBE": 0.72}}, "rise_of_the_top_from_the_clean_face_eV": {"rev-vdW-DF2": 2.78, "r²SCAN+rVV10": 2.44, "optB88-vdW": 2.72, "RPBE": 3.58, "range": "1.14 eV, 40% of their mean size (0.34 eV without RPBE)", "signs": "agree"}, "rates": {"about": "By transition-state theory, at kT/h over the highest in free energy of the top and the two sides, with no tunnelling, diffusion or count of equivalent paths. Where two fragments meet, a constant is per site, and is to be multiplied by both coverages. The adsorbate's atoms vibrate harmonically on a rigid slab, with imaginary modes and those under 50 cm⁻¹ raised to that, which understates the entropy of what is loosely bound. They leave out the layer's own vibrations and the entropy of its arrangements. The products apart have no energy here, so no rise to them is counted.", "°C": [200, 300, 400], "forward": {"rev-vdW-DF2_zero_point_change_to_the_top_eV": -0.01, "rev-vdW-DF2_prefactor_over_the_top_at_300_°C_per_s": "1.4e+12", "log10_rate_constant_per_s": {"rev-vdW-DF2": [-15.8, -10.9, -7.5], "r²SCAN+rVV10": [-11.7, -7.5, -4.6], "optB88-vdW": [-15.1, -10.4, -7.0], "RPBE": [-22.5, -16.4, -12.2], "range": [10.8, 8.9, 7.6], "range_without_RPBE": [4.1, 3.4, 2.9]}}}, "in_rev-vdW-DF2": {"apart": {"MoF*": "Mo to 2 Mo and 5 Si", "F*": "F to 1 Si"}, "along_the_path": {"before": {"eV_against_the_top_on_the_structures_mesh": -1.21, "parting_Mo1–F2_Å": 2.31, "bonded": "Mo to 2 Mo and 5 Si; F to 1 Si"}, "top": {"eV_against_the_top_on_the_structures_mesh": 0.0, "parting_Mo1–F2_Å": 3.99, "bonded": "Mo to 2 Mo and 5 Si; F to 2 Si"}, "after": {"eV_against_the_top_on_the_structures_mesh": -0.67, "parting_Mo1–F2_Å": 5.01, "bonded": "Mo to 2 Mo and 5 Si; F to 1 Si"}}, "at_the_top": {"bonds_to_the_slab_Å": {"Mo1–Si(s)": [2.43, 2.43, 2.49, 2.51, 2.53], "Mo1–Mo(s)": [3.18, 3.27], "F2–Si(s)": [1.88, 1.99]}, "bader_charge_e": -0.73, "bader_charges_e": {"Mo1": 0.16, "F2": -0.89}, "work_function_eV": {"the_layer_alone": 6.56, "with_it": 5.77}, "moment_of_the_cell_μB": 0.47, "wavenumbers_cm-1": "73i 181 200 214 240 336", "to_the_nearest_spectators_Å": ["F2–F(l) 2.46", "Mo1–F(l) 2.92", "F2–F(l) 3.06"], "structure_Å": "Mo1 0.00 0.00 -0.29; F2 -3.44 2.03 -0.13; Si(s) 0.04 -0.03 -2.79; Mo(s) -0.66 2.42 -2.24; Mo(s) 2.58 -0.79 -2.14; Si(s) -1.65 -1.68 -1.21; Si(s) 1.55 1.47 -1.46; Si(s) -2.23 0.87 -0.97; Si(s) 0.79 -2.19 -1.00; Si(s) -4.98 1.18 -1.06; F(l) -5.49 0.80 0.44; F(l) -2.00 -2.03 0.39; F(l) -4.70 4.81 -0.29"}}, "notes": ["Mo* is bonded to a spectator, which the reactant and the top weren't allowed to be. So the two sides aren't alike, and no energy or rate is taken from the products."], "doubts": ["Some of these results are doubtful; see the notes after them."], "notes_on_the_results": {"doubts": ["MoF*, with the layer, moves an atom of the slab by about 1.63 Å, so it doesn't simply lie on the face as that was cut.", "In rev-vdW-DF2 1 of 3 starts of MoF* on the clean face didn't stay as they were. The lowest of those became Mo* + F*, 0.40 eV above the given state, which may be short-lived.", "F*, with the layer, moves an atom of the slab by about 1.84 Å, so it doesn't simply lie on the face as that was cut.", "The top, with the layer, moves an atom of the slab by about 1.4 Å, so it doesn't simply lie on the face as that was cut."]}, "run_times": ["a search for a fragment's layers with the learned potential PET-MAD (113 atoms): 2,383 s on 16 vCPUs (AMD EPYC).", "anneals by molecular dynamics, and relaxations with a learned potential, and not DFT (99 atoms): 101 s on one shared H100.", "relaxations with a learned potential, and not DFT (99 atoms): 3 s on one shared H100.", "rev-vdW-DF2 relaxation of a slab in our DFT code, 5 runs (99 atoms): 66 to 142 s each on 16 vCPUs (AMD EPYC).", "rev-vdW-DF2 single point on a slab in our DFT code, with a search for lower electronic states, 2 runs (99 atoms): 22 to 232 s each on 16 vCPUs (AMD EPYC).", "a search for a fragment's poses with the learned potential PET-MAD (86 atoms): 190 s on 16 vCPUs (AMD EPYC).", "a search for a step's saddles with the learned potential PET-MAD, 2 runs (86 to 101 atoms): 1,121 to 1,530 s each on 16 vCPUs (AMD EPYC).", "a search for a fragment's poses among spectators with the learned potential PET-MAD (101 atoms): 632 s on 16 vCPUs (AMD EPYC).", "rev-vdW-DF2 search for a saddle and its ends in our DFT code, with the learned potential PET-MAD choosing the steps (101 atoms): 2,185 s on 16 vCPUs (Intel Xeon).", "r²SCAN+rVV10 single point on a slab in our DFT code, with a search for lower electronic states (99 atoms): 97 s on 16 vCPUs (AMD EPYC).", "optB88-vdW single point on a slab in our DFT code, with a search for lower electronic states (99 atoms): 40 s on 16 vCPUs (AMD EPYC).", "RPBE single point on a slab in our DFT code, with a search for lower electronic states (99 atoms): 29 s on 16 vCPUs (AMD EPYC).", "rev-vdW-DF2 single point on a slab in our DFT code, with a search for lower electronic states (101 atoms): 589 s on 32 vCPUs (Intel Xeon).", "r²SCAN+rVV10 single point on a slab in our DFT code, with a search for lower electronic states (101 atoms): 1,348 s on 32 vCPUs (Intel Xeon).", "optB88-vdW single point on a slab in our DFT code, with a search for lower electronic states (101 atoms): 1,954 s on 32 vCPUs (Intel Xeon).", "RPBE single point on a slab in our DFT code, with a search for lower electronic states (101 atoms): 560 s on 32 vCPUs (Intel Xeon).", "rev-vdW-DF2 force constants of an adsorbate by finite differences in our DFT code (101 atoms): 575 s on 16 vCPUs (Intel Xeon)."]}